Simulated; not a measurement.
{"formula": "BaAl3Ge3", "space_group": "Pm-3n", "property": "optical response and colour of a metal", "method": {"name": "r²SCAN", "program": "dft", "known_error": "In our tests on 21 metals, its reflectance near 633 nm missed the measured one by 4 percentage points in the median, but by 19 to 28 in copper, TiN and AuAl₂, and in an earlier test by 38 in VN."}, "notes": ["The spectrum is that of independent particles, without local fields or spin–orbit coupling. The free electrons' damping isn't calculated, but taken as 0.1 eV. The transitions between bands are smeared by 0.1 eV, and their lifetimes, which would smooth peaks and dips, are left out.", "A reflectance is a flat surface's at normal incidence, and the colour is that of its mirror reflection in daylight. They and ε are means over polarisations. The film is free-standing and has that mean ε, and the sunlight is AM1.5G. The sphere is far smaller than the wavelength, and a value for a range is a mean over photon energy.", "The lowest plasmon is taken as the first energy at which ε₁ rises through zero with an ε₂ under 2, or under 5 if that zero is sharp. The strongest peak of energy loss can lie far higher. Over 8 eV ε₁ often grazes zero, so the plasmon can be many eV wide, and another zero could have counted. Its energy hasn't been tested against measurement."], "structure": {"cell": {"a": 7.057}, "sites": [["Ba", "2a", 0, 0, 0], ["Al", "6c", 0.25, 0, 0.5], ["Ge", "6d", 0.25, 0.5, 0]], "relaxed_in": "r²SCAN", "starting_structure": "a calculated one from the Alexandria database"}, "values": {"unscreened_plasma_energy_of_free_electrons_eV": 3.66, "lowest_plasmon_eV": 12.92, "interband_onset_eV": null, "reflectance_percent": {"450 nm": 57, "550 nm": 46, "633 nm": 43, "650 nm": 42}, "permittivity_at_633_nm": {"ε1": 18, "ε2": 11}, "interband_ε2": {"0.5 eV": 14, "0.75 eV": 22, "1 eV": 8.6, "1.25 eV": 4.7, "1.5 eV": 4.4, "2 eV": 13, "3 eV": 24, "5 eV": 6.8}, "colour_CIELAB": {"L*": 74, "a*": 0, "b*": -10, "C*": 10}, "sunlight_absorbed_by_an_opaque_piece_percent": 54, "daylight_through_a_10_nm_film_percent": 23, "absorption_of_a_small_sphere_in_water_um2_per_um3": {"400 to 700 nm": 7.5, "700 to 1350 nm": 7.4}, "mean_interband_ε2_from_800_to_2500_nm": 11}, "ground_state": {"method": "r²SCAN", "program": "dft", "energy_above_hull_meV_per_atom": 74, "magnetic_order": "none"}, "notes_on_the_results": {"notes": ["The mean ε₁ first rises through zero at 1.15 eV, but with an ε₂ of 6.9 that is too damped to count as a plasmon. The lowest zero that is sharp, or has little loss, is the plasmon at 12.92 eV.", "Up to 8 eV, the mean ε₂ of the transitions between bands has local peaks of 24 at 0.7 eV and 31 at 2.6 eV. It is already over 1 at 0.3 eV, the lowest energy that is looked at, so no onset is given. A clear window, in which it stays under 1 just above the plasmon, is looked for only where the plasmon lies under 5 eV.", "Between 0.5 and 5 eV, a small sphere of it in water absorbs with its most prominent peak at 1.12 eV, where its cross-section for each volume is 14 μm² per μm³ and ε is −0.79 + 7.4i. By 5 eV that cross-section has risen further, to 77. The sphere's plasmon needs ε₁ near −3.5 and a small ε₂."]}, "run_times": {"this_property": ["r²SCAN single point with independent-particle optics (14 atoms, 256 k-points, 169 bands, k·p interpolation between the k-points): 67 s on 4 vCPUs (AMD EPYC)."]}}